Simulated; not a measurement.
{"formula": "PdPtTeO6", "space_group": "P-31c", "property": "magnetic ground state among collinear orders", "method": {"name": "r²SCAN", "program": "dft", "known_error": "On insulators without a U in our tests, it told rightly whether a magnet has a net moment or is an antiferromagnet in 124 of 135, missed measured ordered moments by 0.4 μB on average, and gave an order to 9 of 22 that really have none. Its competing phases and elements may have used one too. Put on one zero, their energies agreed within 0.13 meV per atom in nine of ten, but about one magnetic run in fifty ended in another state."}, "notes": ["The moments are spins alone, and a site's is that within a sphere whose radius is about 0.4 of its atom's shortest bond.", "The values with spin–orbit coupling rest on a further run, with no atom moved and the spins started along c. All the others leave it out."], "caution": "Some of these results are doubtful; see the notes after them.", "values": {"magnetic_order": "antiferromagnetic", "kind_of_order_is_decided_in_this_method": true, "net_moment_μB_per_formula_unit": 0.0, "site_moments_μB": {"Pd": [1.29, -1.29], "O": [0.05, -0.05]}, "with_spin_orbit": {"sizes_of_spin_moments_μB": {"Pd": 1.29}}, "without_it_on_the_same_k_points": {"sizes_of_spin_moments_μB": {"Pd": 1.29}}, "list_of_orders": [{"order": "the ground state's order (spins opposed in all of the Pd–Pd pairs at 4.60 Å and none at 5.19 Å)", "energy_meV_per_magnetic_atom": -47}, {"order": "spins opposed in none of the Pd–Pd pairs at 4.60 Å and 2/3 at 5.19 Å", "energy_meV_per_magnetic_atom": -31}, {"order": "spins opposed in half of the Pd–Pd pairs at 4.60 Å and 2/3 at 5.19 Å", "energy_meV_per_magnetic_atom": -29}, {"order": "spins opposed in all of the Pd–Pd pairs at 4.60 Å and 2/3 at 5.19 Å", "energy_meV_per_magnetic_atom": -24}, {"order": "parallel spins", "energy_meV_per_magnetic_atom": 0}]}, "structure": {"cell": {"a": 5.194, "c": 9.192}, "sites": [["Pd", "2b", 0, 0, 0], ["Pt", "2c", "1/3", "2/3", 0.25], ["Te", "2d", "2/3", "1/3", 0.25], ["O", "12i", 0.008, 0.3622, 0.6345]], "relaxed_in": "r²SCAN", "starting_structure": "a calculated one from the Alexandria database"}, "ground_state": {"method": "r²SCAN", "program": "dft", "energy_above_hull_meV_per_atom": 16}, "notes_on_the_results": {"notes": ["By their coarse meshes of k-points, the list's energies can be several meV off.", "Spins are opposed in all of the Pd–Pd pairs at 4.60 Å and in none at 5.19 Å. The spins form alternating (001) layers, 4.6 Å apart.", "This is the lowest state found from eight collinear starts. The list's distances and energies, per Pd, are from rougher runs with fewer k-points, on the structure relaxed from parallel spins. With the two compared states relaxed and with the full k-points, this state lies 47 meV per Pd below parallel spins. The list leaves out further states, from −24 up.", "Without a U, the gap in r²SCAN of a compound with moments on an open d shell can be several times too narrow."]}}